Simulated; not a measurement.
{"formula": "YCuGa2", "space_group": "Cmcm", "property": "Bader charges", "method": {"name": "r²SCAN, with Bader's analysis of the density", "program": "our DFT code", "known_error": "In our tests on over 100 crystals, our DFT code's and VASP's mean charges of an element differed by 0.01 e in the median, and by about 0.3 e at most, in perchlorates, where our DFT code's match a calculation with all the electrons."}, "notes": ["A Bader charge is not an oxidation state: in a salt it's usually smaller, and in an alloy it also counts how the atoms share the space.", "Our own script averages the atoms' charges, and gives any maximum of the density on a bond between two like atoms of a non-metal or metalloid to those atoms.", "Electrons between the atoms, as in an electride, count as an atom's unless the density has a maximum there."], "structure": {"cell": {"a": 4.29, "b": 10.048, "c": 6.525}, "sites": [["Y", "4c", 0, 0.088, 0.25], ["Cu", "4c", 0, 0.7963, 0.25], ["Ga", "8f", 0, 0.3731, 0.0538]], "relaxed_in": "r²SCAN", "starting_structure": "a calculated one from the Alexandria database"}, "values": {"mean_charges_e": {"Y": 1.6, "Cu": -0.62, "Ga": -0.49}, "mean_basin_volumes_Å3": {"Y": 15.5, "Cu": 16.6, "Ga": 19.1}}, "ground_state": {"method": "r²SCAN", "program": "our DFT code", "energy_above_hull_meV_per_atom": 40, "magnetic_order": "none"}, "notes_on_the_results": {"notes": ["The remaining notes are on the crystal's structure and ground state.", "The crystal lies 40 meV per atom above another structure of this formula, one built by analogy with a form of CeCuGa₂, in space group Cmcm too but with its atoms arranged differently."]}, "run_times": {"this_property": ["Our DFT code, r²SCAN single point with Bader charges (8 atoms, 600 k-points): 43 s on 4 vCPUs (Intel Xeon)."]}}